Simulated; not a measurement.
{"material": "amorphous SiO₂/largely crystalline HfO₂ with an oxide layer of 50% Ho and 50% W", "family": "dipole layers between amorphous silica and largely crystalline hafnia", "design": {"dopant": "W", "codopant": "Ho", "share": 50}, "added_cations_1e14_per_cm2": {"Ho": 3.63, "W": 3.63}, "method": "Learned potentials made this structure. NEP89 quenched the two films, and PET-MAD relaxed them, and then, with every mass set to 25 u, melted the middle of the stack at 5000 K, held it at 3200 K for 4.5 ps, cooled it to 1400 K in 9 ps and then to 100 K, and relaxed it. r²SCAN in our DFT code at 500 eV (PAW, Γ point, dipole correction) then relaxed it for up to 12 steps, towards 0.12 eV/Å. Atoms tagged 0 stayed where the potentials put them, and those tagged 2 moved as one body. The undoped stacks' and crystalline oxides' values were calculated beforehand in our DFT code, with the same PAW files. A threshold shift is the vacuum step of a blank, which is the same stack with a layer of HfO₂, less this stack's. The learned potential is poor for open 4f shells, so it melted Y in place of Ho, and only the DFT relaxation tells the two apart. There Ho is trivalent, with its 4f electrons held in the core, so their levels are left out of the gap.", "check_against_measurements": "This method missed its check: for six elements, differences between mean shifts were 0.32 V off, where 0.25 was allowed and predicting no change gives 0.44. That supports a large change's direction, and not its size. The other quantities are unchecked. No measured shift was compared for Ho. No measured shift was compared for W.", "limits": "There is no silicon channel, gate metal or fixed charge, and the layer was put at the interface by hand. The potentials have no explicit long-range electrostatics. PET-MAD's energies favour large dipoles more than r²SCAN's do, so it probably exaggerates differences between layers. The slab's free faces can set its gap. The melt's height is fixed by an assumed volume for each oxide, which the added thickness mostly repeats.", "note": "This is one small glass. Its step scatters from glass to glass by 0.6 to 1.2 V, depending on the layer, so only the mean of many is a prediction. A state's shares are as our DFT code divides it among the atoms, and another division would give other shares.", "caution": "Some of these results are doubtful; see the notes after them.", "zero_of_the_shifts": "The blank only adds HfO₂ to HfO₂, which should shift nothing, yet its vacuum step lies 0.26 ± 0.05 V from that of the stack with no layer, for an unknown cause. So the zero of these shifts is unsure by about that much, and those from the blank were mostly more negative than the measured ones. This layer's mean shift is negative from the blank and positive from the stack with no layer, so the calculation doesn't show which way it moves a threshold.", "threshold_shift_of_all_cells_V": {"mean": -0.226, "standard_error": 0.082, "cells": 126, "mean_from_the_stack_with_no_layer": 0.037}, "r2SCAN": {"vacuum_step_hafnia_less_silica_eV": -2.704, "slab_gap_eV": 2.798, "highest_filled_state_shares": {"O": 0.95, "Si": 0.04, "Hf": 0.0, "W": 0.0, "Ho": 0.01}, "lowest_empty_state_shares": {"O": 0.38, "Si": 0.0, "Hf": 0.06, "W": 0.56, "Ho": 0.0}, "threshold_shift_V": 1.133, "largest_force_left_eV_per_angstrom": 0.076, "dopants": {"Ho": {"effective_coordination_number": 4.75, "oxygen_bond_angstrom": 2.201, "share_of_its_oxygens_on_Si": 0.33, "share_of_its_oxygens_on_Hf": 0.48}, "W": {"effective_coordination_number": 4.64, "oxygen_bond_angstrom": 1.851, "share_of_its_oxygens_on_Si": 0.19, "share_of_its_oxygens_on_Hf": 0.52}}, "Si_O_Si_bridges": 43, "oxygens_on_one_Si": 10, "O_O_bonds": 0}, "structure_from_the_learned_potentials": {"cell_angstrom": [10.5, 10.5, 30.0], "elements": "O Si Si O O Si Si O O Si O O O O O O Si Si O O O O O Si O O O O O Si O O Si Si Si O O O O O Si O Si O O Si O Si O O O O O O Si Si Si O Si O Si O O O O O Si Si Si O O O O O O O Hf O O Hf Hf O Hf O Hf O O Hf O O O Hf O O Hf O Hf O O Hf O O O O Hf O O O Hf Hf O O O Hf O Hf O Hf O O O Hf O Hf O Hf O O O Hf O O Hf O O Hf O Hf O O O Hf O O O O O O O O W W O Ho O O O O Ho O W O W O O O Ho Ho O O", "tags": "01110110100100100000110011110000010110001101001101000110001101001101100012212112121121211212222111121122221221122221211121122112121112212211212211111111111111111111111111", "positions_angstrom": [[3.617, 1.126, 7.462], [0.593, 0.607, 11.678], [7.36, 2.357, 11.175], [7.995, 1.109, 10.326], [2.63, 7.328, 5.635], [9.637, 8.444, 12.415], [3.458, 0.139, 10.881], [6.095, 4.151, 5.872], [1.815, 5.966, 14.442], [1.507, 3.139, 6.258], [9.418, 0.23, 6.089], [1.323, 7.733, 9.89], [2.141, 4.634, 6.019], [0.182, 6.115, 6.081], [6.163, 2.956, 10.252], [10.441, 2.784, 5.926], [6.279, 2.517, 6.062], [1.749, 6.162, 6.411], [7.219, 9.412, 6.941], [8.988, 1.961, 8.012], [0.586, 1.838, 12.689], [10.246, 4.679, 13.178], [2.459, 2.173, 5.361], [8.832, 9.543, 7.042], [2.191, 1.107, 15.513], [8.246, 8.563, 13.288], [9.456, 7.954, 10.884], [8.049, 5.832, 12.287], [9.32, 8.074, 6.645], [2.61, 7.685, 8.731], [4.846, 8.746, 6.402], [6.202, 2.205, 7.661], [6.778, 5.261, 6.863], [5.552, 0.88, 13.257], [9.443, 6.507, 7.017], [0.066, 1.003, 10.178], [6.661, 1.891, 12.578], [1.699, 2.822, 7.853], [9.465, 6.393, 8.649], [7.808, 2.2, 5.611], [10.358, 6.913, 9.97], [7.482, 3.33, 17.131], [3.26, 8.761, 6.178], [10.301, 5.495, 10.796], [5.09, 1.649, 5.346], [9.194, 1.832, 6.387], [3.821, 9.207, 10.126], [0.243, 5.98, 13.996], [9.324, 9.931, 8.54], [8.569, 3.417, 11.444], [3.969, 6.852, 9.044], [2.619, 8.9, 7.656], [6.53, 4.688, 8.362], [10.199, 9.954, 12.429], [3.772, 1.116, 15.847], [3.077, 2.262, 8.489], [6.088, 8.315, 7.308], [6.265, 6.781, 6.818], [9.24, 4.847, 11.865], [2.052, 10.405, 11.605], [3.602, 1.123, 5.831], [3.182, 1.43, 9.901], [8.343, 5.433, 6.518], [1.749, 6.509, 8.019], [4.621, 0.398, 11.992], [6.375, 10.186, 14.006], [5.746, 3.326, 8.739], [9.222, 0.899, 9.268], [4.873, 7.9, 10.019], [5.972, 8.356, 8.941], [3.092, 10.142, 5.328], [4.138, 3.494, 8.589], [3.991, 9.721, 20.88], [0.225, 7.929, 22.648], [0.273, 9.68, 24.603], [6.399, 1.008, 19.046], [1.639, 9.678, 23.128], [8.972, 4.372, 19.148], [1.222, 1.067, 19.104], [6.888, 2.672, 23.147], [7.666, 9.79, 19.156], [5.477, 0.927, 22.658], [7.787, 2.657, 19.308], [5.397, 7.426, 11.429], [9.48, 4.423, 24.239], [9.244, 9.69, 20.66], [8.332, 9.676, 24.668], [10.471, 4.384, 20.571], [4.031, 2.675, 20.667], [7.999, 4.422, 22.86], [3.768, 4.393, 18.817], [6.888, 6.173, 23.146], [3.075, 9.677, 24.663], [8.334, 6.176, 24.668], [1.639, 2.678, 23.125], [8.724, 7.935, 18.95], [5.027, 8.017, 20.525], [3.316, 8.124, 19.139], [6.392, 4.5, 19.017], [6.891, 9.674, 23.142], [6.526, 6.272, 20.921], [1.32, 9.565, 20.769], [5.518, 2.672, 24.619], [5.472, 4.421, 22.66], [1.638, 6.179, 23.128], [2.754, 7.929, 22.844], [7.247, 4.804, 14.887], [8.003, 7.924, 22.855], [9.478, 7.925, 24.238], [5.109, 4.479, 20.559], [0.717, 7.264, 19.01], [5.474, 7.918, 22.66], [8.333, 2.672, 24.672], [9.48, 0.925, 24.237], [5.519, 6.17, 24.619], [10.227, 7.878, 20.591], [0.223, 4.427, 22.647], [5.131, 0.909, 20.576], [4.035, 2.332, 16.949], [4.108, 4.8, 15.216], [0.275, 2.678, 24.604], [2.556, 2.678, 19.266], [6.576, 2.731, 20.986], [4.221, 4.426, 24.24], [5.518, 9.674, 24.609], [2.443, 6.111, 19.193], [6.573, 9.661, 20.93], [2.756, 0.926, 22.842], [8.903, 0.97, 18.918], [4.221, 7.925, 24.24], [1.277, 4.317, 19.0], [9.235, 6.147, 20.856], [10.306, 0.945, 20.511], [2.752, 4.43, 22.844], [0.274, 6.176, 24.605], [5.377, 8.473, 16.687], [0.227, 0.932, 22.646], [4.223, 0.925, 24.239], [3.614, 0.738, 19.009], [1.372, 2.728, 20.997], [8.005, 0.924, 22.852], [7.854, 6.056, 19.346], [3.076, 2.677, 24.655], [3.076, 6.179, 24.66], [4.646, 1.509, 14.465], [6.653, 7.907, 15.273], [2.002, 6.398, 17.041], [8.328, 5.978, 17.281], [0.088, 7.388, 13.217], [3.953, 7.769, 14.969], [3.238, 6.294, 15.64], [7.905, 9.605, 15.118], [8.721, 0.662, 14.872], [10.264, 7.394, 17.069], [9.9, 5.953, 15.399], [1.37, 6.06, 21.018], [4.009, 6.204, 20.602], [7.21, 9.761, 16.873], [5.214, 4.115, 17.034], [1.552, 9.4, 17.8], [2.431, 9.821, 19.238], [6.035, 8.304, 18.744], [8.471, 4.512, 16.091], [9.432, 8.806, 15.69], [9.276, 2.633, 20.82], [4.608, 6.508, 17.082], [0.288, 1.627, 14.723], [6.62, 7.051, 13.148], [9.785, 3.352, 15.704], [4.344, 10.154, 16.415]]}, "structure_after_r2SCAN": {"cell_angstrom": [10.5, 10.5, 30.0], "elements": "O Si Si O O Si Si O O Si O O O O O O Si Si O O O O O Si O O O O O Si O O Si Si Si O O O O O Si O Si O O Si O Si O O O O O O Si Si Si O Si O Si O O O O O Si Si Si O O O O O O O Hf O O Hf Hf O Hf O Hf O O Hf O O O Hf O O Hf O Hf O O Hf O O O O Hf O O O Hf Hf O O O Hf O Hf O Hf O O O Hf O Hf O Hf O O O Hf O O Hf O O Hf O Hf O O O Hf O O O O O O O O W W O Ho O O O O Ho O W O W O O O Ho Ho O O", "tags": "01110110100100100000110011110000010110001101001101000110001101001101100012212112121121211212222111121122221221122221211121122112121112212211212211111111111111111111111111", "positions_angstrom": [[3.617, 1.126, 7.462], [0.597, 0.61, 11.609], [7.398, 2.347, 11.09], [7.988, 1.05, 10.299], [2.63, 7.328, 5.635], [9.61, 8.459, 12.253], [3.434, 0.149, 10.839], [6.095, 4.151, 5.872], [1.887, 5.916, 13.962], [1.507, 3.139, 6.258], [9.418, 0.23, 6.089], [1.366, 7.776, 9.879], [2.141, 4.634, 6.019], [0.182, 6.115, 6.081], [6.159, 2.944, 10.242], [10.441, 2.784, 5.926], [6.279, 2.517, 6.062], [1.749, 6.162, 6.411], [7.219, 9.412, 6.941], [8.988, 1.961, 8.012], [0.566, 1.854, 12.6], [10.199, 4.629, 12.974], [2.459, 2.173, 5.361], [8.832, 9.543, 7.042], [2.136, 1.109, 15.2], [8.158, 8.542, 13.031], [9.49, 7.977, 10.735], [8.12, 5.842, 11.865], [9.32, 8.074, 6.645], [2.61, 7.685, 8.731], [4.846, 8.746, 6.402], [6.202, 2.205, 7.661], [6.778, 5.261, 6.863], [5.538, 1.004, 13.125], [9.443, 6.507, 7.017], [0.082, 1.01, 10.121], [6.722, 1.957, 12.526], [1.699, 2.822, 7.853], [9.465, 6.393, 8.649], [7.808, 2.2, 5.611], [10.426, 6.924, 9.888], [7.303, 3.395, 16.601], [3.26, 8.761, 6.178], [10.486, 5.486, 10.675], [5.09, 1.649, 5.346], [9.194, 1.832, 6.387], [3.846, 9.214, 10.141], [0.279, 5.93, 13.711], [9.324, 9.931, 8.54], [8.651, 3.376, 11.214], [3.969, 6.852, 9.044], [2.619, 8.9, 7.656], [6.53, 4.688, 8.362], [10.176, 9.966, 12.365], [3.684, 1.197, 15.582], [3.077, 2.262, 8.489], [6.088, 8.315, 7.308], [6.265, 6.781, 6.818], [9.307, 4.815, 11.596], [2.04, 10.382, 11.581], [3.602, 1.123, 5.831], [3.119, 1.432, 9.885], [8.343, 5.433, 6.518], [1.749, 6.509, 8.019], [4.593, 0.539, 11.9], [6.242, 10.212, 13.816], [5.746, 3.326, 8.739], [9.224, 0.892, 9.242], [4.871, 7.896, 10.006], [5.972, 8.356, 8.941], [3.092, 10.142, 5.328], [4.138, 3.494, 8.589], [3.887, 9.779, 20.373], [0.084, 8.011, 22.088], [0.133, 9.762, 24.043], [6.301, 1.084, 18.525], [1.499, 9.76, 22.568], [8.883, 4.458, 18.546], [1.125, 1.172, 18.497], [6.748, 2.753, 22.586], [7.599, 9.879, 18.64], [5.337, 1.008, 22.098], [7.676, 2.744, 18.763], [5.368, 7.364, 11.407], [9.34, 4.504, 23.678], [9.162, 9.802, 20.112], [8.192, 9.758, 24.108], [10.379, 4.454, 19.99], [3.91, 2.749, 20.057], [7.859, 4.503, 22.3], [3.694, 4.526, 18.287], [6.748, 6.254, 22.586], [2.935, 9.758, 24.102], [8.194, 6.258, 24.108], [1.499, 2.759, 22.565], [8.681, 8.022, 18.412], [4.932, 8.084, 20.005], [3.286, 8.226, 18.547], [6.294, 4.595, 18.486], [6.751, 9.755, 22.582], [6.415, 6.335, 20.402], [1.218, 9.661, 20.205], [5.378, 2.754, 24.058], [5.332, 4.503, 22.1], [1.498, 6.26, 22.568], [2.614, 8.01, 22.284], [7.429, 4.854, 14.337], [7.862, 8.005, 22.294], [9.338, 8.006, 23.678], [4.993, 4.56, 20.01], [0.7, 7.419, 18.505], [5.334, 7.999, 22.099], [8.192, 2.753, 24.111], [9.34, 1.007, 23.677], [5.379, 6.252, 24.059], [10.116, 7.966, 20.04], [0.082, 4.509, 22.086], [5.004, 0.975, 20.031], [3.755, 2.489, 16.68], [4.308, 5.029, 14.663], [0.135, 2.759, 24.044], [2.507, 2.753, 18.581], [6.443, 2.824, 20.436], [4.081, 4.507, 23.68], [5.377, 9.756, 24.049], [2.369, 6.191, 18.655], [6.464, 9.739, 20.395], [2.616, 1.008, 22.282], [8.813, 1.071, 18.353], [4.081, 8.007, 23.68], [1.202, 4.408, 18.434], [9.128, 6.225, 20.278], [10.235, 1.075, 19.927], [2.612, 4.512, 22.284], [0.134, 6.258, 24.044], [5.291, 8.532, 16.282], [0.087, 1.013, 22.086], [4.082, 1.006, 23.678], [3.504, 0.761, 18.504], [1.223, 2.788, 20.429], [7.865, 1.006, 22.291], [7.732, 6.166, 18.8], [2.936, 2.759, 24.095], [2.935, 6.261, 24.099], [4.677, 1.702, 14.337], [6.605, 7.895, 14.959], [1.982, 6.472, 16.532], [8.2, 6.075, 16.754], [0.031, 7.388, 13.068], [3.833, 7.978, 14.629], [3.246, 6.402, 15.157], [7.835, 9.628, 14.754], [8.536, 0.734, 14.534], [10.192, 7.472, 16.619], [10.024, 5.879, 15.156], [1.252, 6.126, 20.467], [3.891, 6.299, 20.086], [7.131, 9.79, 16.508], [5.119, 4.208, 16.543], [1.442, 9.486, 17.23], [2.326, 9.855, 18.673], [6.021, 8.254, 18.278], [8.474, 4.53, 15.693], [9.437, 8.953, 15.333], [9.143, 2.73, 20.254], [4.552, 6.551, 16.657], [0.163, 1.514, 14.567], [6.675, 6.814, 12.955], [9.771, 3.3, 15.502], [4.3, 10.281, 16.159]]}, "notes_on_the_results": {"known_limit": "Where our DFT code holds a lanthanide's 4f shell in the core, it uses pslibrary's PAW files with an added f projector. That projector was set by agreement with VASP, so a repeat in VASP isn't wholly independent. "}, "run_times": ["melt and quench of 2 cells with the learned potential PET-MAD, 64 runs (170 atoms): 2,266 to 6,085 s each on 4 vCPUs (AMD EPYC, Intel Xeon).", "r²SCAN relaxation in our DFT code, 127 runs (170 atoms): 151 to 2,371 s each on 16 vCPUs (AMD EPYC, Intel Xeon).", "HSE06 single point in our DFT code, 4 runs (170 atoms): 523 to 592 s each on 16 vCPUs (AMD EPYC)."]}